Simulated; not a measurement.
{"formula": "SrCaCdBiAs", "space_group": "Cmc2_1", "property": "refractive index and optical absorption", "method": {"name": "r²SCAN+rVV10 by independent particles, moved to HSE06's gap, without excitons, local fields, phonons or spin–orbit coupling", "program": "dft", "known_error": "In our test on PbTe, whose gap spin–orbit coupling nearly closes, this method falsely made it a solar cell of 28% efficiency."}, "notes": ["If p, d or f levels of Bi form a band edge, spin–orbit coupling mixes them, which can shrink the spread between polarisations.", "The onsets share the error of HSE06's gap. In our tests on 56 compounds of Tl, Pb or Bi, HSE06 without spin–orbit coupling missed the measured gap by 0.5 eV on average, and was usually too wide.", "The remaining notes are on the crystal's structure and ground state.", "The ground state's two gaps alone don't show whether spin–orbit coupling has inverted the bands.", "Without spin–orbit coupling, the gap in r²SCAN+rVV10 of a compound of Pb, Bi or Po can be far wider than the real one, as it is in PbTe and Bi₂Te₃.", "With spin–orbit coupling a gap in r²SCAN+rVV10 is usually too narrow, unless the bands are inverted, so it needn't be nearer the real one than the gap without."], "caution": "Some of these results are doubtful; see the notes after them.", "values": {"refractive_index_at_long_wavelengths": 3.31, "electronic_permittivity": 11.0, "refractive_index_at_589_nm": 4.0, "refractive_index_at_589_nm_by_polarisation": {"along a": 3.81, "along b": 4.33, "along c": 3.86}, "birefringence_at_long_wavelengths": 0.133, "birefringence_at_589_nm": 0.516, "abbe_number": null, "onset_of_direct_absorption_at_1_per_μm_eV": 1.14, "onset_above_band_gap_eV": 0.38, "onset_of_direct_absorption_at_10_per_μm_eV": 2.02, "direct_absorption_at_589_nm_per_μm": 11, "efficiency_of_an_ideal_solar_cell_0.5_μm_thick_by_direct_absorption_percent": 19.8}, "structure": {"cell": {"a": 4.53, "b": 18.094, "c": 7.138}, "sites": [["Sr", "4a", 0, 0.1868, 0], ["Ca", "4a", 0, 0.0203, 0.2969], ["Cd", "4a", 0, 0.4073, 0.1361], ["Bi", "4a", 0, 0.1754, 0.5054], ["As", "4a", 0, 0.4433, 0.5135]], "relaxed_in": "r²SCAN+rVV10", "starting_structure": "a calculated one from the Open Quantum Materials Database"}, "ground_state": {"method": "r²SCAN+rVV10", "program": "dft", "energy_above_hull_meV_per_atom": 0, "magnetic_order": "none"}, "notes_on_the_results": {"notes": ["Spin–orbit coupling takes much of HSE06's gap, so this spectrum, which lacks it, may be far from the real one.", "Every transition is moved up by 0.15 eV, which makes the least direct gap 0.76 eV, as in HSE06. That is also its band gap.", "The transition across r²SCAN+rVV10's least direct gap, at Γ, is allowed: its Kane energy 2|p|²/m is 1.79 eV, as a mean over polarisations (5.4 along a, 0.00 along b and 0.00 along c).", "Direct absorption that is under 1 per μm, but can still matter in a thick piece, begins at the least direct gap of 0.76 eV.", "Some polarisation reaches 1 per μm at 1.04 eV, and at 1.32 eV all of them do, a spread of 0.28 eV. By axis, it is first reached at 1.13 eV along a, 1.32 eV along b and 1.04 eV along c.", "Up to 8 eV, the mean ε₂, smoothed by 0.1 eV, has a peak of 19 at 3.2 eV.", "Light of 589 nm lies above the direct gap, so the index there is the real part of a complex one, which we haven't tested and which can change fast with the wavelength. The mean index rises by 0.6456 from 656 to 486 nm, for an Abbe number of 4.7, which doesn't count, since the crystal absorbs at or near those wavelengths.", "Sunlight (AM1.5G) offers 56.8 mA/cm² above the band gap of 0.76 eV, of which a film 500 nm thick on a mirror, with no reflection at its front, absorbs 45.1. With only the radiative loss of a perfect absorber with that gap, a film's efficiency would be 19.8%.", "Spin–orbit coupling, which is left out, narrows the least direct gap by 0.36 eV, and may move the onsets by as much. A solar cell's efficiency could be far from this one.", "Spin–orbit coupling may invert these bands, which would make this spectrum's edge false."]}, "run_times": {"this_property": ["HSE06 single point with band energies (10 atoms, 48 k-points, bands at 2 k-points): 42 s on 16 vCPUs (Intel Xeon).", "r²SCAN+rVV10 single point with independent-particle optics (10 atoms, 144 k-points, 142 bands, k·p interpolation between the k-points): 3.0 min on 4 vCPUs (Intel Xeon).", "r²SCAN+rVV10 single point with independent-particle optics (10 atoms, 144 k-points, 1 k-point for the optics, 37 empty bands): 1.7 min on 4 vCPUs (Intel Xeon).", "Together these used 30 vCPU-minutes."]}}